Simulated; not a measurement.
{"formula": "C10H8CoN6O4S2", "space_group": "P-1", "property": "dielectric response", "method": {"name": "r²SCAN+rVV10 finite displacements for the vibrations and the Born charges, by forces and Berry phases, and HSE06 perturbation theory for the electronic permittivity, at 0 K, in its magnetic order", "program": "dft", "known_error": "In our tests of this method on magnetic insulators in which HSE06 gave a value, most of them with a U, the electronic permittivity was typically 5% from the measured one (12 crystals, whose mean errors reached 10%), and the static one typically 7% (15, many measured at room temperature, whose mean errors reached 21%), but no tested crystal was molecular or hydrogen-bonded or was made of layers or chains."}, "notes": ["Perturbation theory here doesn't take r²SCAN with spin, so the electronic permittivity is HSE06's, on the same structure.", "Harmonic stretches of bonds to H lie several per cent above the real ones.", "Any group that turns in the real crystal, and would add to the static permittivity, is held here in one orientation.", "The indices and the reflectance, at normal incidence, hold well below the gap and above the vibrations, and the polarisability is by Clausius and Mossotti's relation. A single permittivity is a mean over directions, and the single index and the reflectance follow from the mean electronic permittivity. The principal indices are listed lowest first, and the birefringence is their spread.", "Tensors have x along a and y in the plane of a and b, and a Born tensor is that of the atom at its site's listed position, with a row for each direction of the field. An element's sites are numbered in the structure's order.", "The listed frequencies are harmonic, at Γ and transverse, with each degenerate set given once. Stability away from Γ wasn't calculated.", "The remaining notes are on the crystal's structure and ground state.", "Without a U, the gap in r²SCAN+rVV10 of a compound with moments on an open d shell can be several times too narrow.", "r²SCAN+rVV10 can choose the wrong magnetic order, or give one to a crystal that really has none."], "caution": "Some of these results are doubtful; see the notes after them.", "values": {"static_permittivity": 5.01, "electronic_permittivity": 3.42, "ionic_permittivity": 1.59, "refractive_index": 1.85, "principal_refractive_indices": [1.711, 1.747, 2.068], "birefringence": 0.357, "reflectance_below_the_gap": 0.089, "electronic_polarisability_Å3_per_formula_unit": 35.9, "static_permittivity_tensor": [[4.69, -0.65, 0.41], [-0.65, 4.96, -0.6], [0.41, -0.6, 5.37]], "electronic_permittivity_tensor": [[3.06, -0.19, 0.13], [-0.19, 3.54, -0.64], [0.13, -0.64, 3.66]], "born_charges_e": [{"site": "Co", "mean": 2.72, "tensor": [[2.66, -0.11, 0.24], [-1.34, 2.26, -0.04], [0.71, 0.43, 3.23]]}, {"site": "C1", "mean": 1.02, "tensor": [[0.04, 0.48, -0.76], [0.4, 0.69, -1.51], [-0.59, -1.34, 2.32]]}, {"site": "C2", "mean": 0.05, "tensor": [[0.1, -0.03, 0.25], [-0.03, 0.34, 0.1], [0.42, -0.02, -0.29]]}, {"site": "C3", "mean": 0.0, "tensor": [[-0.15, 0.39, -0.14], [0.22, 0.06, 0.06], [-0.28, 0.23, 0.1]]}, {"site": "C4", "mean": 0.03, "tensor": [[0.24, -0.22, -0.1], [-0.34, -0.35, -0.02], [-0.06, 0, 0.21]]}, {"site": "C5", "mean": -0.02, "tensor": [[-0.2, 0.28, -0.18], [0.38, 0.12, 0.11], [-0.12, 0.02, 0.03]]}, {"site": "O1", "mean": -1.61, "tensor": [[-1.0, 0.26, -0.8], [0.19, -1.0, 0.57], [-0.83, 0.74, -2.82]]}, {"site": "O2", "mean": -1.56, "tensor": [[-1.11, 0.9, 0.03], [0.88, -2.78, 0.37], [-0.04, 0.25, -0.8]]}, {"site": "N1", "mean": 0.91, "tensor": [[0.28, -0.42, 0.61], [-0.28, 0.31, -0.63], [0.47, -1.21, 2.14]]}, {"site": "N2", "mean": -1.31, "tensor": [[-0.69, -0.31, 0.4], [-0.13, -1.11, 0.83], [0.27, 0.79, -2.12]]}, {"site": "N3", "mean": 0.92, "tensor": [[0.22, -0.82, 0.24], [-0.34, 2.41, -0.46], [0.12, -0.29, 0.12]]}, {"site": "H1", "mean": 0.33, "tensor": [[0.4, -0.14, 0.14], [-0.17, 0.3, -0.07], [0.21, -0.11, 0.29]]}, {"site": "H2", "mean": 0.28, "tensor": [[0.48, -0.22, 0], [-0.17, 0.26, 0.02], [-0.11, 0.07, 0.08]]}, {"site": "H3", "mean": 0.25, "tensor": [[0.24, 0.05, -0.12], [0.19, 0.23, -0.06], [-0.14, 0.01, 0.26]]}, {"site": "H4", "mean": 0.28, "tensor": [[0.31, 0.09, 0.01], [0.12, 0.26, -0.02], [0, -0.01, 0.28]]}, {"site": "S", "mean": -0.93, "tensor": [[-0.51, -0.23, 0.29], [-0.25, -0.87, 0.73], [0.32, 0.67, -1.42]]}], "infrared_active_frequencies_cm-1": [58, 86, 109, 111, 134, 146, 190, 196, 201, 220, 251, 301, 325, 424, 437, 444, 466, 475, 486, 550, 565, 814, 822, 858, 867, 876, 957, 971, 1070, 1077, 1114, 1127, 1249, 1269, 1274, 1283, 1476, 1492, 1514, 1518, 2087, 3155, 3202, 3205, 3225], "permittivity_that_each_adds": [0.23, 0.06, 0.01, 0.02, 0.03, 0.05, 0.07, 0.09, 0.1, 0.17, 0.22, 0.09, 0.1, 0.02, 0.01, 0.0, 0.03, 0.0, 0.0, 0.01, 0.0, 0.06, 0.04, 0.01, 0.01, 0.01, 0.0, 0.0, 0.01, 0.0, 0.0, 0.0, 0.02, 0.04, 0.0, 0.0, 0.02, 0.01, 0.0, 0.0, 0.03, 0.0, 0.0, 0.0, 0.0], "other_optical_frequencies_cm-1": [69, 96, 120, 121, 130, 143, 172, 173, 187, 208, 251, 400, 424, 470, 486, 513, 517, 522, 545, 692, 702, 715, 717, 835, 855, 859, 896, 902, 951, 968, 1196, 1208, 1294, 1300, 1338, 1349, 1525, 1528, 1664, 1671, 2099, 3155, 3204, 3207, 3226], "highest_polar_longitudinal_frequency_cm-1": 3228}, "structure": {"cell": {"a": 6.831, "b": 6.985, "c": 7.998, "alpha": 83.85, "beta": 65.76, "gamma": 75.52}, "sites": [["Co", "1a", 0, 0, 0], ["C", "2i", 0.1689, 0.2953, 0.6756], ["C", "2i", 0.1898, 0.9072, 0.5187], ["C", "2i", 0.1962, 1.0053, 0.3597], ["C", "2i", 0.3402, 0.5448, 0.9332], ["C", "2i", 0.4261, 0.3526, 0.9655], ["O", "2i", 0.0121, 0.181, 0.1867], ["O", "2i", 0.3375, 0.8769, 0.9367], ["N", "2i", 0.0064, 0.0957, 0.3411], ["N", "2i", 0.0874, 0.2102, 0.8132], ["N", "2i", 0.4145, 0.6924, 0.9681], ["H", "2i", 0.2159, 0.5877, 0.8771], ["H", "2i", 0.3361, 0.8318, 0.5414], ["H", "2i", 0.3479, 0.0172, 0.2449], ["H", "2i", 0.3681, 0.2308, 0.9436], ["S", "2i", 0.2848, 0.4081, 0.4873]], "relaxed_in": "r²SCAN+rVV10", "starting_structure": "a measured one from the Crystallography Open Database"}, "ground_state": {"method": "r²SCAN+rVV10", "program": "dft", "energy_above_hull_meV_per_atom": 480, "magnetic_order": "antiferromagnetic"}, "notes_on_the_results": {"notes": ["Light that passes straight through the layers has indices of 1.725 and 1.971, which differ by 0.246.", "For a field straight across the layers the static permittivity is 4.32. Of the 1.59 that the ions add to the mean permittivity, 0.23 comes from the vibration at 58 cm⁻¹ (kinetic energy 73% S), 0.22 from that at 251 cm⁻¹ (59% O, 19% C, 10% N and 10% Co) and 0.17 from that at 220 cm⁻¹ (43% N, 33% Co and 16% C). The polar vibrations' mean frequency, weighted by what each adds and taken over inverse squares, is 127 cm⁻¹.", "The lowest optical vibration's kinetic energy is 73% S, and the highest one's 91% H.", "Where the gap without exact exchange is narrow or closed, as it is here, HSE06's electronic permittivity can be far off.", "The structure's symmetry forbids piezoelectricity.", "A comparison in PBEsol, with a U of 3.32 eV on Co, without dispersion forces, on the crystal relaxed again, gave no result. One of its runs stopped before its end. That relaxation, and any run in PBEsol with phonons or Berry phases, count in this record's times, but not in its values."]}, "run_times": {"this_property": ["r²SCAN+rVV10 finite-difference Γ-point phonons with their ground state (62 atoms, 36 k-points, spin-polarised): 3.7 h on 16 vCPUs (Intel Xeon).", "r²SCAN+rVV10 single point with Berry-phase polarisation, 94 runs (62 atoms, 90 k-points, spin-polarised): 81 s to 8.3 min each on 16 vCPUs, summing to 6.5 h.", "HSE06 single point (62 atoms, 18 k-points, spin-polarised): 4.8 min on 16 vCPUs (Intel Xeon).", "HSE06 DFPT permittivity and Born charges with their ground state (62 atoms, 18 k-points, further k-points of its own for the field's response, spin-polarised): 42 min on 32 vCPUs (Intel Xeon).", "PBEsol+U single point, 2 runs (62 atoms, 18 k-points, spin-polarised): 13 to 23 s each on 16 vCPUs (AMD EPYC).", "PBEsol+U search for the lowest filling of the orbitals (62 atoms, 6 k-points, spin-polarised, light settings): 48 s on 16 vCPUs (AMD EPYC).", "PBEsol+U relaxation, 3 runs (62 atoms, spin-polarised): from 22 s (18 k-points, 2 steps) to 79 s (18 k-points, 14 steps) on 16 vCPUs (AMD EPYC), summing to 2.9 min.", "PBEsol+U single point with band energies, 3 runs (62 atoms, 72 k-points, spin-polarised): from 56 s (bands at 15 k-points) to 95 s (bands at 87 k-points) on 16 vCPUs (AMD EPYC), summing to 4.0 min.", "PBEsol+U DFPT Γ-point phonons, permittivity and Born charges with their ground state, unfinished (62 atoms, 36 k-points, spin-polarised): 20 h on 16 vCPUs (Intel Xeon).", "Together these used 509 vCPU-hours."]}}